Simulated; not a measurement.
{"formula": "NiAsSe", "space_group": "Pca2_1", "property": "relaxed structure and formation energy", "method": {"name": "r²SCAN", "program": "dft", "known_error": "On compounds other than oxides and halides in our tests, it missed measured formation enthalpies by 0.06 eV per atom and volumes by 1.6% on average. Its competing phases and elements may have used any of our builds. Put on one zero, their energies agreed within 0.13 meV per atom in nine of ten, but about one magnetic run in fifty ended in another state."}, "notes": ["A learned potential took the relaxation's first steps, and DFT finished it. No distortion of lower symmetry was looked for, except any that an order of spins or orbitals brings, so the crystal may be unstable against one.", "The hull is built from a list of measured and predicted phases of these elements, in the same method. Most of those were relaxed by a learned potential and then loosely by DFT, which in a few left the potential's cell as it was.", "In our tests the cohesive energies of 22 transition metals missed by 0.4 eV per atom on average, and a compound carries its elements' errors in proportion.", "The states at the Fermi level are averaged over about 0.1 eV."], "caution": "Some of these results are doubtful; see the notes after them.", "structure": {"cell": {"a": 5.838, "b": 5.858, "c": 5.828}, "sites": [["Ni", "4a", 0.0033, 0.2452, 0], ["As", "4a", 0.1226, 0.1238, 0.3758], ["Se", "4a", 0.1194, 0.6318, 0.118]], "relaxed_in": "r²SCAN", "before_relaxation": {"source": "a calculated one from the Alexandria database", "space_group": "Pca2_1", "cell": {"a": 5.873, "b": 5.888, "c": 5.874}, "sites": [["Ni", "4a", 0.0017, 0.2464, 0], ["As", "4a", 0.1245, 0.1226, 0.3743], ["Se", "4a", 0.1194, 0.6311, 0.1191]]}}, "values": {"formation_energy_eV_per_atom": -0.313, "energy_above_hull_meV_per_atom": 0, "cohesive_energy_eV_per_atom": 3.66, "band_gap_eV": 0.0, "states_at_fermi_level_per_eV_per_atom": 0.54, "unenhanced_sommerfeld_coefficient_mJ_per_K2_per_mol_of_atoms": 1.28, "density_g_per_cm3": 7.08, "volume_Å3_per_atom": 16.61, "magnetic_order": "none", "list_of_orders": [{"order": "parallel spins (0.2 μB on Ni)", "energy_meV_per_magnetic_atom": -2.1}, {"order": "no moments", "energy_meV_per_magnetic_atom": 0}], "dimensions_of_bonding": 3, "is_polar": true, "nearest_neighbours_Å": {"Ni–As": 2.4, "Ni–Se": 2.45}, "neighbours": {"Ni": "3 As (1 at 2.40 and 2 at 2.41 Å) and 3 Se (2 at 2.45 and 1 at 2.46 Å) [NiAs₃Se₃ octahedron, angles 84 to 96°]", "As": "3 Ni (1 at 2.40 and 2 at 2.41 Å) and 1 Se at 2.46 Å", "Se": "3 Ni (2 at 2.45 and 1 at 2.46 Å) and 1 As at 2.46 Å"}, "lowest_mixture_of_other_formulas": [{"formula": "NiAs2", "space_group": "Pnnm", "share_of_atoms": 0.5, "formation_energy_eV_per_atom": -0.28, "structure_is_from": "the Materials Project"}, {"formula": "NiSe2", "space_group": "Pa-3", "share_of_atoms": 0.5, "formation_energy_eV_per_atom": -0.325, "structure_is_from": "the Materials Project"}], "energy_above_that_mixture_meV_per_atom": -11}, "measured": ["Measured on NiAsSe (jolliffeite, Pa-3): density 7.1 g/cm³.", "Measured on NiAsSe (P213): volume 16.66 Å³/atom (diffraction)."], "notes_on_the_results": {"notes": ["Through its 3 Se, Ni shares corners with 6 Ni (Ni–Se–Ni 116°). That count leaves out As.", "The formation energy is relative to ferromagnetic fcc Ni, black As (not its usual form) and trigonal Se.", "Another structure of this formula, one built by analogy with a form of FeAsSe, in space group P2_1/c, lies 4 meV per atom below the crystal, which counts as a tie, and its volume is about 3% larger.", "Another structure of this formula, a measured one (COD 9012260) in space group P2_13, lies 1 meV per atom below the crystal, which counts as a tie, and has nearly the same volume.", "The relaxed crystal is itself among the listed phases, one from Alexandria.", "This is the lowest state found from eight collinear starts. The list's distances and energies, per Ni, are from rougher runs with fewer k-points, on the structure relaxed from parallel spins. With the two compared states relaxed and with the full k-points, the lowest of them loses its moments."]}, "run_times": {"relaxation_and_ground_state": ["The learned potential PET-OMat, first guess at the structure, which DFT may not use (12 atoms): 7 s on 4 vCPUs (AMD EPYC).", "r²SCAN single point, 7 runs (12 atoms): from 13 s (144 k-points, light settings) to 68 s (54 k-points, spin-polarised) on 4 vCPUs, summing to 3.5 min.", "r²SCAN single point, 7 runs (spin-polarised): from 16 s (12 atoms, 150 k-points, light settings) to 1.9 min (12 atoms, 432 k-points) on 16 vCPUs, summing to 5.8 min.", "r²SCAN relaxation, 5 runs (12 atoms): from 26 s (432 k-points, 4 steps) to 1.9 min (200 k-points, spin-polarised, 6 steps) on 16 vCPUs (Intel Xeon), summing to 4.8 min.", "r²SCAN single point with band energies (12 atoms, 250 k-points, bands at 189 k-points): 44 s on 16 vCPUs (Intel Xeon).", "Together these used 3.3 vCPU-hours."]}}